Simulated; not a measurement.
{"formula": "C10H17Cl3CuN4O", "space_group": "P-1", "property": "magnetic ground state among collinear orders", "method": {"name": "r²SCAN+rVV10", "program": "dft", "known_error": "On insulators without a U in our tests, it told rightly whether a magnet has a net moment or is an antiferromagnet in 124 of 135, missed measured ordered moments by 0.4 μB on average, and gave an order to 9 of 22 that really have none. Its competing phases and elements may have used any of our builds. Put on one zero, their energies agreed within 0.13 meV per atom in nine of ten, but about one magnetic run in fifty ended in another state."}, "notes": ["The moments are spins alone, and a site's is that within a sphere whose radius is about 0.4 of its atom's shortest bond.", "A label such as N1 counts that element's sites, in the structure's order.", "r²SCAN binds monovalent Cu in halides too weakly against divalent Cu and the metal, by 0.3 to 0.5 eV for each Cu atom in our tests against measurement. So it makes the real CuCl, CuBr and CuI unstable, and halides with less Cu too stable.", "Without a U, the gap in r²SCAN+rVV10 of a compound with moments on an open d shell can be several times too narrow."], "caution": "Some of these results are doubtful; see the notes after them.", "values": {"magnetic_order": "antiferromagnetic", "kind_of_order_is_decided_in_this_method": true, "net_moment_μB_per_formula_unit": 0.0, "site_moments_μB": {"N1": [0.05, -0.05], "Cu": [0.59, -0.59], "Cl1": [0.08, -0.08], "Cl2": [0.08, -0.08], "Cl3": [0.07, -0.07]}, "list_of_orders": [{"order": "spins opposed in all of the Cu–Cu pairs at 3.74 Å, none at 5.68 Å, all at 8.05 Å and none at 10.15 Å", "energy_meV_per_magnetic_atom": -5.5}, {"order": "the ground state's order (spins opposed in all of the Cu–Cu pairs at 3.74 Å, all at 5.68 Å, all at 8.05 Å and all at 10.15 Å)", "energy_meV_per_magnetic_atom": -5.5}, {"order": "spins opposed in all of the Cu–Cu pairs at 3.74 Å, none at 5.68 Å, all at 8.05 Å and all at 10.15 Å", "energy_meV_per_magnetic_atom": -5.5}, {"order": "spins opposed in all of the Cu–Cu pairs at 3.74 Å, all at 5.68 Å, all at 8.05 Å and none at 10.15 Å", "energy_meV_per_magnetic_atom": -5.5}, {"order": "parallel spins", "energy_meV_per_magnetic_atom": 0}]}, "structure": {"cell": {"a": 8.241, "b": 10.512, "c": 10.617, "alpha": 101.89, "beta": 108.06, "gamma": 110.8}, "sites": [["N", "2i", 0.0523, 0.2475, 0.1956], ["N", "2i", 0.1384, 0.8263, 0.3772], ["N", "2i", 0.2133, 0.307, 0.1771], ["N", "2i", 0.3023, 0.8594, 0.4858], ["H", "2i", 0.0618, 0.3797, 0.937], ["H", "2i", 0.0815, 0.8994, 0.3718], ["H", "2i", 0.1251, 0.5639, 0.6431], ["H", "2i", 0.1415, 0.7357, 0.6382], ["H", "2i", 0.1809, 0.3079, 0.8533], ["H", "2i", 0.1985, 0.4841, 0.8632], ["H", "2i", 0.2749, 0.7232, 0.797], ["H", "2i", 0.2549, 0.2425, 0.1222], ["H", "2i", 0.3728, 0.9554, 0.5766], ["H", "2i", 0.3615, 0.1996, 0.4472], ["H", "2i", 0.3869, 0.9129, 0.2165], ["H", "2i", 0.4024, 0.4386, 0.6921], ["H", "2i", 0.4325, 0.1037, 0.7782], ["H", "2i", 0.4795, 0.6522, 0.2246], ["H", "2i", 0.4864, 0.6334, 0.5544], ["H", "2i", 0.4598, 0.1985, 0.322], ["H", "2i", 0.4779, 0.495, 0.1214], ["Cu", "2i", 0.1161, 0.9624, 0.881], ["C", "2i", 0.0254, 0.3573, 0.2579], ["C", "2i", 0.0693, 0.6915, 0.2863], ["C", "2i", 0.1037, 0.3735, 0.8486], ["C", "2i", 0.1384, 0.6675, 0.7031], ["C", "2i", 0.1739, 0.4903, 0.2789], ["C", "2i", 0.1947, 0.6351, 0.341], ["C", "2i", 0.2923, 0.4531, 0.2259], ["C", "2i", 0.3404, 0.745, 0.467], ["C", "2i", 0.4713, 0.5453, 0.2192], ["C", "2i", 0.4898, 0.2546, 0.4312], ["O", "2i", 0.5031, 0.0937, 0.7214], ["Cl", "2i", 0.0518, 0.9651, 0.6552], ["Cl", "2i", 0.1524, 0.9539, 0.1056], ["Cl", "2i", 0.3867, 0.1755, 0.9769]], "relaxed_in": "r²SCAN+rVV10", "starting_structure": "a measured one from the Crystallography Open Database"}, "ground_state": {"method": "r²SCAN+rVV10", "program": "dft", "energy_above_hull_meV_per_atom": 202}, "notes_on_the_results": {"notes": ["By their coarse meshes of k-points, the list's energies can be several meV off.", "Some of its opposed spins lie within one molecule or ion, so they may only be paired there, with no long-range order.", "Spins are opposed in all of the Cu–Cu pairs at 3.73 Å. The spins form alternating (1 0 −1) layers, 3.4 to 3.8 Å apart.", "This is the lowest state found from 17 collinear starts. The list's distances and energies, per Cu, are from rougher runs with fewer k-points, on the structure relaxed from parallel spins. With the two compared states relaxed and with the full k-points, this state lies 5.9 meV per Cu below parallel spins. The list leaves out further states, from −5.4 up."]}}